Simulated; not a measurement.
{"formula": "Ba2BiAlSe5", "space_group": "Cmc2_1", "property": "electric field gradients and quadrupole couplings", "method": {"name": "r²SCAN+rVV10", "program": "dft", "known_error": "In our tests on 74 crystals, 83 quadrupole couplings of various elements lay typically 10% from the measured ones, and within 25% four times in five, though small ones can be far off."}, "notes": ["The gradients are for atoms at rest. Vzz is the tensor's principal value of largest size. A coupling is the size of eQVzz/h, for the isotope's tabulated quadrupole moment Q (Stone, IAEA, INDC(NDS)-0833, 2021, and for Bi arXiv:2503.19488). A site's number counts its element's sites in the structure's order. The gradients are calculated with harder PAW data than usual, which can change the gradients at elements other than Bi by about a tenth.", "Spin–orbit coupling is left out, which can move the gradients at and beside Bi. In our tests it moved some heavy elements' by next to nothing, and Bi's in Bi₂Se₃ by over half.", "The remaining notes are on the crystal's structure and ground state.", "Without spin–orbit coupling, the gap in r²SCAN+rVV10 of a compound of Pb, Bi or Po can be far wider than the real one, as it is in PbTe and Bi₂Te₃.", "With spin–orbit coupling a gap in r²SCAN+rVV10 is usually too narrow, so it needn't be nearer the real one than the gap without."], "caution": "Some of these results are doubtful; see the notes after them.", "structure": {"cell": {"a": 4.224, "b": 18.726, "c": 13.491}, "sites": [["Ba", "4a", 0, 0.1154, 0], ["Ba", "4a", 0, 0.1285, 0.3563], ["Bi", "4a", 0, 0.2039, 0.6538], ["Al", "4a", 0, 0.4461, 0.2657], ["Se", "4a", 0, 0.0299, 0.6722], ["Se", "4a", 0, 0.2911, 0.0091], ["Se", "4a", 0, 0.321, 0.3117], ["Se", "4a", 0, 0.3488, 0.6764], ["Se", "4a", 0, 0.4944, 0.9188]], "relaxed_in": "r²SCAN+rVV10", "starting_structure": "a calculated one from the Alexandria database"}, "values": {"sites": {"Ba1": {"Vzz_1e21_V_per_m2": -6.79, "asymmetry": 0.19, "isotope": "137Ba", "quadrupole_coupling_size_MHz": 38.7, "highest_NQR_line_MHz": 19.5}, "Ba2": {"Vzz_1e21_V_per_m2": 4.65, "asymmetry": 0.73, "isotope": "137Ba", "quadrupole_coupling_size_MHz": 26.5, "highest_NQR_line_MHz": 14.4}, "Bi": {"Vzz_1e21_V_per_m2": -20.6, "asymmetry": 0.09, "Vzz_axis": "towards a neighbouring Se", "isotope": "209Bi", "quadrupole_coupling_size_MHz": 210, "highest_NQR_line_MHz": 35.0}, "Al": {"Vzz_1e21_V_per_m2": -1.39, "asymmetry": 0.41, "isotope": "27Al", "quadrupole_coupling_size_MHz": 4.92, "highest_NQR_line_MHz": 1.43}, "Se1": {"Vzz_1e21_V_per_m2": 18.4, "asymmetry": 0.29}, "Se2": {"Vzz_1e21_V_per_m2": -20.2, "asymmetry": 0.29}, "Se3": {"Vzz_1e21_V_per_m2": 3.59, "asymmetry": 0.82}, "Se4": {"Vzz_1e21_V_per_m2": 23.8, "asymmetry": 0.21}, "Se5": {"Vzz_1e21_V_per_m2": 13.5, "asymmetry": 0.27}}}, "ground_state": {"method": "r²SCAN+rVV10", "program": "dft", "energy_above_hull_meV_per_atom": 0, "magnetic_order": "none"}, "notes_on_the_results": {"notes": ["Among the atoms of Bi, Vzz lies along 2 different directions.", "By Löwdin's projections, Bi's p orbital along the axis of Vzz holds 0.78 electrons, and the two across it 0.74 each on average. These counts move charge from anions to cations, so they compare only between sites with like neighbours, and to about 0.03 electron. In our tests an imbalance of under 0.2 electron followed the gradient poorly.", "Where the asymmetry is near 1, Vzz's sign and axis say little."]}, "run_times": {"this_property": ["r²SCAN+rVV10 single point with electric field gradients (18 atoms, 80 k-points, 800 eV cutoff): 88 s on 16 vCPUs (AMD EPYC).", "r²SCAN+rVV10 single point (18 atoms, 80 k-points): 30 s on 16 vCPUs (AMD EPYC).", "Together these used 31 vCPU-minutes."]}}